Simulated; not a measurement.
{"formula": "CuCl", "space_group": "F-43m", "property": "the electronic and static permittivities, Born charges and optical vibrations at Γ", "method": {"name": "the dielectric response, starting from the crystal as relaxed in BLYP", "program": "our DFT code", "run_in": "BLYP", "as_run": ["Our DFT code calculated the response to a field and the vibrations at Γ by perturbation theory in BLYP, for the relaxed crystal."], "by_quantity": ["birefringence: BLYP, of the electrons alone, at long wavelengths; in size", "refractive index: BLYP, of the electrons alone, at long wavelengths"], "in_general": "Perturbation theory gives the electronic permittivity and, except in most magnets, the Born charges. Where it can't take the ground state's functional, another stands in. Harmonic vibrations give the ions' part. Against measurements, r²SCAN's electronic permittivity was typically 5% off (HSE06's 2%), at worst 31% high or 66% low, and the top frequency 3%. Across 120 crystals, r²SCAN's static permittivity was typically 4% off below 20, and 21% above. Our DFT code gives the electrons' response and force constants. A repeat uses VASP. Our own scripts take slopes where runs give only forces or Berry phases, impose symmetry and sum rules, find the modes, and apply Gonze and Lee's formulas.", "caveats": ["In our tests r²SCAN's ε∞ was 7% above measurement in GaAs, but 29% in Cu₂O, whose band edge has d states."]}, "notes": ["Our DFT code calculated the response to a field and the vibrations at Γ by perturbation theory in BLYP, for the relaxed crystal."], "caution": "Some of these results are doubtful; see the notes after them.", "values": {"electronic_permittivity": 5.08, "static_permittivity": 12.6, "refractive_index": 2.253, "birefringence": 0, "lowest_optical_vibration_at_Γ_in_cm⁻¹": 101, "highest_vibration_at_Γ_without_the_longitudinal_shift_in_cm⁻¹": 101, "highest_vibration_at_Γ_with_the_longitudinal_shift_in_cm⁻¹": 159}, "structure": {"cell": {"a": 5.561}, "sites": [["Cu", "4a", 0, 0, 0], ["Cl", "4c", 0.25, 0.25, 0.25]], "relaxed_in": "BLYP", "starting_structure": "a measured one from the Crystallography Open Database"}, "notes_on_the_results": {"notes": ["Electronic permittivity ε∞, with the ions held: 5.08. Well below the gap and above the vibrations, the mean gives a refractive index of 2.253. In BLYP, whose gaps are usually too narrow, the least direct gap is only 0.48 eV, so the index and the figures that follow from it may be too large. In our tests r²SCAN's ε∞ was 7% above measurement in GaAs, but 29% in Cu₂O, whose band edge has d states.", "Born charges in e, as means over directions: Cu +1.23, Cl −1.23.", "Static permittivity, with the ions free and the cell held: 12.6. The ions' part comes from the vibration at 101 cm⁻¹, whose kinetic energy is 64% Cl and 36% Cu.", "Optical vibrations at Γ, without the longitudinal shift, in cm⁻¹: 101* (×3). Those marked * are infrared-active. With the field that a long polar wave brings, the highest frequency in any direction is 159 cm⁻¹."], "on_the_method": {"caveats": ["In BLYP, whose gaps are usually too narrow, the least direct gap is only 0.48 eV, so the index and the figures that follow from it may be too large."]}}, "run_times": {"this_calculation": ["Our DFT code, BLYP DFPT Γ-point phonons, permittivity and Born charges with their ground state (2 atoms, 1,024 k-points, 4,840-point k-mesh for the field's response in a reduced basis): 2.0 min on 4 vCPUs (Intel Xeon)."]}}